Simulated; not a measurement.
{"formula": "Ti8Mo2Fe", "space_group": "C2/m", "property": "magnetic ordering temperature, exchange couplings and magnons", "method": {"name": "r²SCAN linear response, with a classical Monte Carlo", "program": "The DFT code and UppASD 6.0.2"}, "notes": ["The spins are turned slightly, with all the electrons free to relax, and the energy is mapped on E = −Σ J e·e over pairs of unit vectors, so a positive J favours parallel spins.", "The Curie–Weiss temperature is much rougher than an ordering temperature, and can have the wrong sign where couplings compete.", "A coupling's neighbours are the number of such pairs that an atom of its first site has, on average.", "An element's sites are numbered as they come in the structure.", "The remaining notes are on the crystal's structure and ground state.", "r²SCAN puts the magnetic metals Cr, Fe and Co too low in energy beside many of their compounds, so one that has been made can seem unstable, most of all where that element is among its competing phases.", "r²SCAN can give a metal moments that are too large, or that the real one lacks, and can choose the wrong order."], "caution": "Some of these results are doubtful; see the notes after them.", "structure": {"cell": {"a": 14.24, "b": 4.425, "c": 5.93, "beta": 106.96}, "sites": [["Ti", "4i", 0.1054, 0, 0.4291], ["Ti", "4i", 0.1562, 0, 0.9206], ["Ti", "4i", 0.3254, 0, 0.7919], ["Ti", "4i", 0.4797, 0, 0.2423], ["Mo", "4i", 0.2961, 0, 0.3383], ["Fe", "2a", 0, 0, 0]], "relaxed_in": "r²SCAN", "starting_structure": "a calculated one from the Alexandria database"}, "values": {"curie_temperature_K": 238, "mean_field_temperature_K": 307, "curie_weiss_temperature_K": 307, "model_keeps_the_order": true, "magnon_bandwidth_meV": null, "mean_spins_by_hirshfeld_partitioning_μB": {"Fe": 1.15}, "chief_couplings": [{"pair": "Fe–Fe", "distance_Å": 4.43, "neighbours": 2, "J_meV": 19.2}, {"pair": "Fe–Fe", "distance_Å": 5.93, "neighbours": 2, "J_meV": 3.2}, {"pair": "Fe–Fe", "distance_Å": 7.46, "neighbours": 4, "J_meV": 1.1}, {"pair": "Fe–Fe", "distance_Å": 8.13, "neighbours": 4, "J_meV": 3.3}, {"pair": "Fe–Fe", "distance_Å": 8.85, "neighbours": 2, "J_meV": 1.4}, {"pair": "Fe–Fe", "distance_Å": 10.26, "neighbours": 4, "J_meV": 1.5}]}, "ground_state": {"method": "r²SCAN", "program": "dft", "energy_above_hull_meV_per_atom": 109, "magnetic_order": "ferrimagnetic"}, "notes_on_the_results": {"notes": ["In this calculation it is a metal. The moments on Ti1 (0.49 μB), Ti2 (0.44 μB), Ti3 (0.52 μB), Ti4 (0.99 μB) and Mo (0.20 μB) count as induced, and not as spins. Induced moments are by Hirshfeld's partitioning. The spins of Fe are given the atoms' own moments, by Hirshfeld's partitioning, since the DFT code's figure for the moment that turns with each is much smaller, or of the other sign. The magnons depend on that choice, and are rough.", "All of one atom's couplings add up to: Fe +79.4 meV. The model fades them out between 12 and 24 Å, and each sum is of the faded ones, though the chief couplings are given whole.", "In the model this order is stable against every small turn, so no spiral, canting or other order lies lower.", "Moments this small change their size as they turn, which the model leaves out, so the temperatures may be wrong by a factor of two or more.", "Magnons, by UppASD's linear spin-wave theory without anisotropy: the stiffness D of ħω = Dq² is 375 meV Å², the geometric mean of three principal values that run from 200 to 560. That is an exchange stiffness A of 2.8 pJ/m. The stiffness is for the crystal's own net moment, which is 2.90 times the sum of the model's spins. With the two so far apart, neither stiffness is given as a value. Their bandwidth isn't given, since the model's spins hold under half of the crystal's moment. The higher magnons would be broadened by the electrons' spin flips. The model holds these small moments at a fixed size, so its magnons may be far off.", "The response is on a k-mesh of 576 points, with a smearing of 0.1 eV.", "A metal's distant couplings converge slowly. In our test on 142 metals of up to 16 atoms, by the force theorem, a k-mesh 1.5 times as fine, with the couplings faded out by 36 Å, changed the mean-field temperature by a median 1%. It changed those stiffnesses and magnon speeds that we would give as values by a median 3%, and one in ten by over 14%, and it reversed the order's stability against small turns in 9 of the metals."]}, "run_times": {"this_property": ["r²SCAN single point (11 atoms, 100 k-points, spin-polarised, light settings): 32 s on 4 vCPUs (Intel Xeon).", "r²SCAN single point with exchange couplings (11 atoms, 576 k-points, spin-polarised): 7.7 min on 16 vCPUs (Intel Xeon).", "UppASD, classical Heisenberg Monte Carlo temperature scan with the model's ground state and spin waves (1 spin and 166 couplings per cell, supercells of some thousands of spins): 3.3 min on 2 vCPUs (AMD EPYC).", "Together these used 2.2 vCPU-hours."]}}